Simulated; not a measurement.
{"property": "capture of carriers at a defect's level", "host": "β-Ga₂O₃", "formula": "Ga2O3", "space_group": "C2/m", "defect": "Ge on a site of Ga next to S on a site of O", "symbol": "Ge_Ga–S_O", "level": "(+2/+1)", "lies_on": "site 1 of O's 3 kinds (3 Ga at a mean 1.91 Å in the crystal) and site 2 of Ga's 2 kinds (6 O at a mean 2.00 Å in the crystal)", "series": ["Capture at the levels of Ge_Ga–S_O in β-Ga₂O₃", "Capture at the (+2/+1) level of Ge_Ga in β-Ga₂O₃, alone and with a neighbouring defect", "Capture at the (+2/+1) level of S_O in β-Ga₂O₃, alone and with a neighbouring defect"], "method": "Every value is calculated by DFT, and not measured, in our plane-wave PAW DFT code. Each is under its method's name: the screened hybrid HSE06; DD-r²SCAN, which is r²SCAN with a share of 1/ε∞ = 0.265 of unscreened exact exchange; the middle-range hybrid HISS; or plain r²SCAN, whose gap is too narrow. The cell has 170 sites, on r²SCAN's lattice, with one mean-value k-point and smooth cutoffs centred on 510 eV (HSE06 and HISS) and 540 eV (DD-r²SCAN and r²SCAN). Each charge's start came from a search of many sites, shapes and spins in r²SCAN and HSE06, on an earlier build. HSE06 relaxed those starts. To find two states that a downhill path joins, one charge's structure is then given the other charge and relaxed. Each method relaxed both states at those spins, and followed each along the line through the minima, with closed shells kept unpolarised. Lower electronic states were searched for at both minima's structures, and not at the other points. The points take a looser SCF tolerance than the default, which moved a test's energy by under 0.2 meV. Where the carrier leaves its orbital on the defect, the difference of the two curves is extended as a straight line. Levels have Kumagai and Oba's correction (Phys. Rev. B 89, 195205), and count from that method's own band edges. The ions beyond the cell are added, as a second vibration that a point charge displaces, to the relaxation energies, Huang–Rhys factors, light, barriers and cross-sections. Cross-sections follow Alkauskas, Yan and Van de Walle (Phys. Rev. B 90, 075202), on each method's anharmonic curves. All take HSE06's electron–phonon coupling with the bands within 26 meV of the edge, uncorrected for the cell's charge, and a point charge's Sommerfeld factor at HSE06's harmonic mean mass. That analysis is by our own code. There is no spin–orbit coupling, dispersion term, vibrational entropy or narrowing of the gap by vibrations.", "lab_check": {"result": "This kind missed most of the marks that were set before it was compared with measurements. Only its levels passed. The figures are HSE06's, mostly for Si, Ge and GaN, and no gate oxide or silicon nitride was checked.", "levels": "Passed in HSE06 and DD-r²SCAN, and missed in the other two. 55 of 57 were found, and missed by 0.13 eV on average (10% of the gap), and by up to 0.67. DD-r²SCAN's missed by 0.13, HISS's by 0.18 and r²SCAN's by 0.28. Differences within a host missed by 0.14 eV, which is 90% of their mean size, though those over 0.2 eV had the right sign in 93% of pairs. The only three in oxides (Ga₂O₃ and ZnO) were all about 0.4 eV too shallow (34 to 71% of their depth). HSE06's gaps of GaN and AlN are 8% too narrow, and the other hybrids' 5 to 16% too wide. Oxides' gaps may be further off.", "relaxation_energies": "Missed. 20 were too large by 0.17 eV on average (53% of the measured mean), as an offset and not a factor, and the other hybrids' were larger still. In GaN about 0.07 eV of that comes from how the measured ones are defined. Changes within a host were good to 28%, and those over 0.1 eV had the right sign in 96% of pairs. Ten phonon energies were 37% too low, largely as they leave out the ions beyond the cell.", "light": "Missed. All 16 energies were too low, by 0.45 eV on average (17%; DD-r²SCAN's missed by 12% and HISS's by 11%) and by up to 1.3 in ZnO, though changes over 0.2 eV within a host all had the right sign. Ten widths in GaN were within 11% on average, but their order was unreliable.", "cross_sections": "Missed badly. 30 of 44 got a value. The 16 that release under three times their relaxation energy were off by a median factor of 10, and by up to 10⁵. The other 14 were off by a median factor of about 6,000, and by up to 10¹⁰ or more, nearly all too low, as were all 7 at attractive centres.", "barriers": "Missed. The cross-sections' own had a value for only 11, which missed by 0.02 eV on average, or as much as their size. Of the 16 classical barriers on the curves, 8 were under 0.1 eV, and the rest were 0.12 to 2.3 eV. So a high barrier or a small cross-section here doesn't show that the real capture is slow."}, "known_error": "A random sample, of 69 levels of 25 defects, was repeated in HSE06 in a cell about twice as large, at one k-point. In gaps over 2 eV the levels moved by 0.3% of the gap on average, the relaxation energies by 1.5% of their mean and the barriers by 5% of theirs. In narrower gaps those were 1.3%, 7% and 27%, the last mostly in a few cases. Cross-sections typically moved under twofold, but at worst by over 10⁵ (in Ge). By the later, fuller set of those repeats, about one in nine distances between the minima, and one in seven Huang–Rhys factors, moved by 10% or more. Searching 26 crossings in all coordinates changed their barriers by about 20% of their mean, and lowered 5 by over 0.1 eV. In a small cell, VASP's HSE06 repeated 172 sums of the two relaxation energies to 0.3% of their mean in the wider gaps, and to 0.5% in the narrower. In one more it ended in another electronic state, and was 55% higher. A barrier that rests on an extended curve is rough. Searching 61 defects again, with three times the random moves, found a lower state at 7 of their 183 stable charges (4%).", "definitions": "Q is the mass-weighted distance along the straight line from the higher charge's minimum (x = 0) to the lower's (x = 1). A charge's relaxation energy is its energy at the other's structure above its own minimum. Its phonon energy is from the cell's curvature along Q about that minimum, and its Huang–Rhys factor counts the phonons in its relaxation. A barrier on the curves is the least classical energy at which the two states meet, with the carrier at its band's edge. Tunnelling or a crossing off the line can make a real activation energy far lower, and a repulsive centre's field adds to it. Marcus's is (released − λ)²/4λ, for the mean relaxation energy λ, where the two are within twofold. A capture is inverted if it releases more than the final charge's relaxation energy. Light's energies are vertical ones, between the level and that band's edge. They're given where they lie in the gap and both charges keep the carrier on the defect, and don't show that it glows. A width is at half height, for a Gaussian. It takes one vibration along the line for all those in the cell, and so is narrower than they would give wherever soft and stiff ones both take part. A cross-section is for direct capture by many phonons alone, into one final structure, and is the coefficient over √(3kT/m), with the density-of-states mass. It leaves out capture through excited or hydrogen-like states, other vibrations, Auger capture and light, so a real one can be far larger. The carrier is taken to be in its band, though many oxides trap holes by themselves. A host's atom between the sites, with an empty site beside it, has sometimes just swung aside by about 1 Å, with its bonds whole. A small v is a vacancy.", "notes_with_values_in_HSE06_unless_they_name_another_method": ["In this host HSE06 traps a hole with no defect, about 0.24 eV from its band's edge. So a defect binds one only by as much as its level is deeper than that.", "Some of these results are doubtful; see the notes after them."], "band_gap_eV": {"HSE06": 4.21, "DD-r²SCAN": 5.54, "HISS": 5.39, "r²SCAN": 3.02}, "level_above_valence_band_eV": {"HSE06": 0.61, "DD-r²SCAN": 1.23, "HISS": 1.1, "r²SCAN": -0.07}, "distance_between_the_minima_u½Å": {"HSE06": 2.53, "DD-r²SCAN": 2.88, "HISS": 2.94, "r²SCAN": 2.2}, "longest_move_of_an_atom_Å": {"HSE06": 0.23, "DD-r²SCAN": 0.24, "HISS": 0.24, "r²SCAN": 0.15}, "part_of_each_relaxation_energy_from_ions_beyond_the_cell_eV": 0.3, "states": [{"charge": 2, "net_spin_μB": 1, "structure_in_HSE06": "One Ge lies on a 6-fold site of Ga, with 5 O at 1.86 to 2.00 Å and 1 S at 2.30 Å. Those two atoms are 2.30 Å apart.", "relaxation_is_a_rough_one_from_an_extended_curve_in": "r²SCAN", "relaxation_energy_eV": {"HSE06": 0.89, "DD-r²SCAN": 0.98, "HISS": 1.05, "r²SCAN": 0.67}, "phonon_energy_meV": {"HSE06": 30, "DD-r²SCAN": 27, "HISS": 27, "r²SCAN": 25}, "Huang_Rhys_factor": {"HSE06": 24.0, "DD-r²SCAN": 29.0, "HISS": 31.0, "r²SCAN": 18.0}}, {"charge": 1, "net_spin_μB": 0, "relaxation_energy_eV": {"HSE06": 1.26, "DD-r²SCAN": 1.12, "HISS": 1.17, "r²SCAN": 0.86}, "phonon_energy_meV": {"HSE06": 36, "DD-r²SCAN": 29, "HISS": 30, "r²SCAN": 32}, "Huang_Rhys_factor": {"HSE06": 30.0, "DD-r²SCAN": 32.0, "HISS": 33.0, "r²SCAN": 22.0}}], "electron_capture": {"reaction": "Ge_Ga–S_O(+2) + e⁻ → Ge_Ga–S_O(+1)", "centre": "attractive", "energy_released_eV": {"HSE06": 3.6, "DD-r²SCAN": 4.31, "HISS": 4.29, "r²SCAN": 3.09}, "Marcus's_barrier_eV": {"HSE06": 1.49, "DD-r²SCAN": "over 2.5", "HISS": 2.29, "r²SCAN": 1.76}, "emitted_light_eV": {"HSE06": 2.34, "DD-r²SCAN": 3.2, "HISS": 3.12, "r²SCAN": 2.22}, "its_width_at_0_K_eV": {"HSE06": 0.59, "DD-r²SCAN": 0.52, "HISS": 0.52, "r²SCAN": 0.5}, "absorbed_light_that_frees_the_carrier_eV": {"DD-r²SCAN": 5.29, "HISS": 5.34}, "doubts_on_the_cross_section": "An attractive centre often captures much faster through its hydrogen-like states.", "direct_multiphonon_cross_section_at_300_K_cm²": {"HSE06": "under 1e-24", "DD-r²SCAN": "under 1e-24", "r²SCAN": "under 1e-24"}, "in_HSE06": {"coupling_eV_per_u½Å": 0.0018, "coupling_taken_at": "Ge_Ga–S_O(+1)", "Sommerfeld_factor_at_300_K": 15.0}}, "hole_capture": {"reaction": "Ge_Ga–S_O(+1) + h⁺ → Ge_Ga–S_O(+2)", "centre": "repulsive", "energy_released_eV": {"HSE06": 0.61, "DD-r²SCAN": 1.23, "HISS": 1.1, "r²SCAN": -0.07}, "barrier_rests_on_an_extended_curve_in": "DD-r²SCAN and r²SCAN", "barrier_on_the_curves_eV": {"HSE06": 0.03, "DD-r²SCAN": 0.02, "HISS": 0.0}, "Marcus's_barrier_eV": {"HSE06": 0.05, "DD-r²SCAN": 0.01, "HISS": 0.0, "r²SCAN": 0.23}, "emitted_light_eV": {"DD-r²SCAN": 0.25, "HISS": 0.05}, "absorbed_light_that_frees_the_carrier_eV": {"HSE06": 1.87, "DD-r²SCAN": 2.35, "HISS": 2.27, "r²SCAN": 0.8}, "doubts_on_the_cross_section": "With the coupling at Ge_Ga–S_O(+1) instead, HSE06 gives 5e-21 cm². A point charge overstates the repulsion of so heavy or weakly screened a carrier.", "direct_multiphonon_cross_section_at_300_K_cm²": {"HSE06": 5.3e-20, "DD-r²SCAN": 1.1e-19, "r²SCAN": 1.7e-23}, "its_range_among_the_hybrids_in_decades": 0.3, "in_HSE06": {"coupling_eV_per_u½Å": 0.017, "coupling_taken_at": "Ge_Ga–S_O(+2)", "Sommerfeld_factor_at_300_K": 1.4e-05, "coefficient_at_300_K_cm³_per_s": 3.2e-13, "cross_section_cm²": {"150 K": 1.7e-21, "450 K": 2.6e-19}, "its_activation_energy_near_300_K_eV": 0.11}}, "agreement_between_methods": {"the_level_lies": {"in the gap's lower half": "HSE06, DD-r²SCAN and HISS", "outside the gap": "r²SCAN"}, "the_lower_barrier_on_the_curves_is": {"the hole's": "HSE06, DD-r²SCAN, HISS and r²SCAN"}, "the_electron's_capture_is": {"inverted": "HSE06, DD-r²SCAN, HISS and r²SCAN"}, "the_hole's_capture_is": {"not inverted": "HSE06 and r²SCAN", "inverted": "DD-r²SCAN and HISS"}, "range_of_λ_among_the_hybrids_as_percent_of_its_mean": 5}, "atoms_in_HSE06": {"orbital_that_takes_the_carrier": "By Löwdin's projections at x = 0.5 and one k-point, which can make like atoms differ, it has 48% on S1 (mostly p) and 24% on O6 (mostly p), and 3% on the half of the atoms that is furthest from the defect.", "bonds_and_near_distances_that_change_most_Å_from_+2_to_+1": ["S1–O6 2.50 → 2.86", "Ga2–S1 2.480 → 2.290", "Ga4–O6 2.098 → 1.914", "Ga2–O5 2.163 → 2.253", "Ga3–O6 2.011 → 1.946", "Ga2–O8 1.979 → 2.040", "O8–Ga5 2.084 → 2.025"], "columns": "atom | place at x = 0, in Å from the defect's middle | move to x = 1, in Å | moments at x = 0 and 1, in μB | Bader charges likewise", "nearest_atoms": ["S1 | 0.39 -0.77 -0.76 | -0.04 -0.10 0.12 | 0.47 0.00 | -0.64 -0.95", "Ge1 | -0.39 0.77 0.76 | 0.00 -0.04 0.00 | 0.01 0.00 | 2.46 2.43", "O1 | -0.57 2.09 2.05 | -0.01 0.00 -0.02 | 0.00 0.00 | -1.34 -1.34", "O2 | -2.20 0.64 0.30 | -0.02 -0.01 0.02 | 0.01 0.00 | -1.33 -1.33", "O3 | -0.09 2.16 -0.47 | 0.00 -0.02 -0.01 | 0.00 0.00 | -1.33 -1.33", "O4 | 1.48 0.70 1.33 | 0.01 0.02 0.01 | 0.01 0.00 | -1.33 -1.34", "O5 | -0.54 -0.80 1.98 | 0.00 0.02 0.07 | 0.02 0.00 | -1.32 -1.33", "Ga1 | -0.65 -0.88 -2.75 | 0.04 -0.02 0.12 | 0.01 0.00 | 1.88 1.86", "Ga2 | -0.36 -2.58 0.76 | -0.03 0.01 -0.06 | 0.04 0.00 | 1.98 1.95", "O6 | 2.31 0.53 -1.71 | 0.17 0.12 -0.10 | 0.30 0.00 | -1.17 -1.34", "O7 | 2.43 -2.44 -1.78 | 0.02 0.01 0.00 | 0.01 0.00 | -1.33 -1.33", "O8 | 1.52 -2.44 1.36 | 0.01 -0.03 0.03 | 0.01 0.00 | -1.34 -1.34", "Ga3 | 2.77 -0.95 -2.99 | 0.00 0.05 0.04 | 0.00 0.00 | 2.06 2.05", "Ga4 | 2.71 2.15 -2.97 | 0.04 0.00 0.02 | 0.01 0.00 | 2.05 2.05", "Ga5 | 1.37 -3.96 2.77 | -0.01 0.01 -0.01 | 0.00 0.00 | 2.05 2.05"]}, "curves_in_HSE06": {"columns": "x | Q in u½Å | the cell's energy in eV above its own minimum, of Ge_Ga–S_O(+2) | of Ge_Ga–S_O(+1). Brackets mark a point that the curve leaves out, as one charge's electrons are changing their state there or before it, and a dash one that wasn't obtained.", "points": ["-1.83 | -4.63 | 2.556 | (6.247)", "-1.36 | -3.46 | 1.411 | (5.001)", "-0.92 | -2.33 | 0.616 | 3.460", "-0.47 | -1.18 | 0.152 | 2.049", "0.00 | 0.00 | 0.000 | 0.964", "0.25 | 0.63 | 0.041 | 0.546", "0.50 | 1.27 | 0.158 | 0.245", "0.75 | 1.90 | 0.345 | 0.062", "1.00 | 2.53 | 0.589 | 0.000", "1.38 | 3.49 | (1.020) | 0.147", "1.76 | 4.45 | (1.549) | 0.613", "2.13 | 5.40 | – | 1.418", "2.51 | 6.35 | – | 2.624"]}, "host_crystal": {"primitive_cell_Å": ["0.0000 3.0398 0.0000", "-1.3888 0.0000 5.6410", "6.1283 -1.5199 0.0022"], "supercell_matrix": [[-2, -2, -1], [-4, 1, 0], [1, -1, -2]], "nearest_image_Å": 12.6, "means_over_directions_in_r²SCAN": {"optical_permittivity": 3.78, "static_permittivity": 11.0, "mean_longitudinal_optical_phonon_meV": 80}, "masses_of_one_band_and_valley_in_HSE06": {"electron": {"density_of_states": 0.27, "harmonic_mean": 0.27}, "hole": {"density_of_states": 3.7, "harmonic_mean": 3.6}}}, "notes_on_the_results": {"notes_with_values_in_HSE06_unless_they_name_another_method": ["Ge_Ga–S_O(+2) is never the lowest charge (a negative U), by at least 0.56 eV: +3 and +1 are equal at 1.15 eV from the valence band's edge, though their lowest states and its own aren't all on one kind of site.", "This Ge_Ga–S_O(+1) lies 0.02 eV above the lowest that was found at that charge, which lies on site 1 of Ga's 2 kinds (4 O at a mean 1.84 Å in the crystal) and site 1 of O's 3 kinds (3 Ga at a mean 1.91 Å in the crystal). The level between the two charges' lowest states, which needs a change of site, is at 0.58 eV from the valence band's edge.", "In the search for starts this pair at +2 and +1 lay above its separated parts at every Fermi level, so there it isn't bound, and would last only while they can't move.", "In HISS an atom ended over 0.25 Å from its start, so the values are for another structure than HSE06's.", "In r²SCAN the level lies outside the gap, so one of the two charges would give up its carrier to a band."]}, "run_times": ["HSE06 relaxation and search for lower electronic states in our DFT code, 3 runs (170 atoms): 20 to 26 s each on one H100.", "HSE06 in our DFT code: both charges' relaxations, the points of both curves, and the searches for lower electronic states (170 atoms): 204 s on one H100.", "HSE06 relaxation of the perfect supercell, and band edges in the primitive cell, in our DFT code (170 atoms): 19 s on one H200.", "HSE06 electron–phonon couplings with the band edges in our DFT code (170 atoms): 172 s on one H100.", "DD-r²SCAN in our DFT code: both charges' relaxations, the points of both curves, and the searches for lower electronic states (170 atoms): 271 s on one H100.", "DD-r²SCAN relaxation of the perfect supercell, and band edges in the primitive cell, in our DFT code (170 atoms): 17 s on one H200.", "HISS in our DFT code: both charges' relaxations, the points of both curves, and the searches for lower electronic states (170 atoms): 267 s on one H100.", "HISS relaxation of the perfect supercell, and band edges in the primitive cell, in our DFT code (170 atoms): 51 s on one H200.", "r²SCAN in our DFT code: both charges' relaxations, the points of both curves, and the searches for lower electronic states (170 atoms): 778 s on 32 vCPUs (Intel Xeon 6975P-C).", "r²SCAN relaxation of the perfect supercell, and band edges in the primitive cell, in our DFT code (170 atoms): 20 s on 32 vCPUs (AMD EPYC)."]}